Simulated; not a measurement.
{"formula": "Ba5Si2Te", "space_group": "I4/mcm", "property": "Bader charges", "method": {"name": "r²SCAN, with Bader's analysis of the density", "program": "our DFT code", "known_error": "In our tests on over 100 crystals, our DFT code's and VASP's mean charges of an element differed by 0.01 e in the median, and by about 0.3 e at most, in perchlorates, where our DFT code's match a calculation with all the electrons."}, "notes": ["Sites are numbered by element in the order of the structure's list, and are given only where an element's atoms differ by 0.05 e or more.", "A Bader charge is not an oxidation state: in a salt it's usually smaller, and in an alloy it also counts how the atoms share the space.", "Our own script averages the atoms' charges, and gives any maximum of the density on a bond between two like atoms of a non-metal or metalloid to those atoms.", "Electrons between the atoms, as in an electride, count as an atom's unless the density has a maximum there.", "The values leave out spin–orbit coupling."], "caution": "The crystal's structure or ground state is in some doubt; see the notes after the results.", "values": {"mean_charges_e": {"Ba": 1.02, "Si": -1.73, "Te": -1.56}, "charges_of_unlike_sites_e": {"Ba1": 1.12, "Ba2": 0.99}, "mean_basin_volumes_Å3": {"Ba": 34.4, "Si": 41.1, "Te": 53.7}, "electrons_outside_the_atoms_per_formula_unit": 0.08}, "structure": {"cell": {"a": 8.776, "c": 16.099}, "sites": [["Ba", "4c", 0, 0, 0], ["Ba", "16l", 0.1707, 0.6707, 0.1399], ["Si", "8h", 0.3956, 0.8956, 0], ["Te", "4a", 0, 0, 0.25]], "relaxed_in": "r²SCAN", "starting_structure": "a calculated one from the Alexandria database"}, "ground_state": {"method": "r²SCAN", "program": "our DFT code", "energy_above_hull_meV_per_atom": 78, "magnetic_order": "ferromagnetic"}, "notes_on_the_results": {"notes": ["The density has maxima away from the nuclei, whose 0.08 electrons per formula unit belong to no atom.", "The remaining notes are on the crystal's structure and ground state.", "DFT often gives a metal weak moments that the real one lacks, so this one's may not be real."]}, "run_times": {"this_property": ["Our DFT code, r²SCAN single point with Bader charges (16 atoms, 147 k-points, spin-polarised): 2.0 min on 16 vCPUs (Intel Xeon)."]}}